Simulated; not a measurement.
{"material": "amorphous Sc₀.₉B₀.₁O₁.₅ on GaN", "family": "amorphous insulators on GaN and silicon carbide", "design": {"channel": "GaN", "host": "Sc", "guest": "B", "share": 0.1, "nitrogen": 0}, "what": "one periodic stack of amorphous Sc₀.₉B₀.₁O₁.₅ and GaN(0001), with two interfaces", "formula": "Ga120Sc41B5H18N120O78", "method": "Quenched from the melt with the learned potential PET-MAD, and partly relaxed in r²SCAN with the channel's inner planes held. The barriers use this stack's line-up, HSE06 edges for the channel, and dielectric-dependent PBE0 edges for the vibrating glass. The channel is two mirrored halves, whose backs are capped with hydrogen and face each other across a gap.", "check_against_measurements": {"summary": "Barriers for holes were compared with 18 photoemission values from three groups, mostly of simple oxides on GaN. A change of insulator within one group's values was 0.63 eV off, against 1.03 eV for predicting no change, but among the metal oxides alone it was hardly better than predicting no change. Barriers for electrons failed the same check (1.6 eV off, no better than no change), and oxynitrides, the interface's own dipole and the other properties are unchecked.", "properties": {"barrier for holes": {"bar": "missed, with an error in a change of 0.63 eV, where 0.5 was allowed and predicting no change gives 1.03", "least_change_taken_as_resolved": "0.65 eV"}}, "failed": {"barrier for electrons": "an error in a change of 1.63 eV, against a bar of 0.50 and 1.60 for predicting no change"}}, "known_limit": "Against 12 measured cases on GaN and SiC, ten of this method's conduction edges were within about 0.8 eV, as often high as low. MgO's was about 3 eV too low, and that of an oxide of Al and Ti 1.5 eV too high. So a change in the barrier for electrons between insulators was no better than predicting none.", "caveats": ["By our own rule, a cell is partly crystallised if its cations' strongest Bragg peak is over half a perfect crystal's. Glassy ones have 0.15 to 0.4 of it, and some lie between.", "The hybrid's gaps of these glasses can miss those of real films by about 2 eV either way. Silica's is 9.9 eV against a measured 8.9 (Afanas'ev and Stesmans, 2000), and MgO's barriers on GaN are 2.3 eV for holes and 0.1 for electrons, against a measured 1.2 and 2.8 (Supardan and colleagues, 2019)."], "quench_ps": 13.8, "partly_crystallised": false, "strongest_bragg_peak_of_the_cations": 0.365, "barriers_ev": {"electrons": 1.745, "holes": 1.151}, "r2scan_gap_at_one_k_point_ev": 2.43, "largest_force_left_ev_angstrom": 0.072, "structure_from_learned_potential": {"lattice_angstrom": [[9.567, 5.524, 0.0], [-9.567, 5.524, 0.0], [0.0, 0.0, 47.893]], "sites_fractional": [["Ga", 0.0046, 0.5049, 0.5856], ["Ga", 0.1706, 0.8356, 0.587], ["Ga", 0.006, 0.0037, 0.5844], ["Ga", 0.171, 0.3363, 0.5865], ["Ga", 0.3356, 0.6697, 0.5864], ["Ga", 0.3374, 0.1704, 0.587], ["Ga", 0.5024, 0.503, 0.5863], ["Ga", 0.669, 0.8359, 0.5847], ["Ga", 0.5017, 0.0021, 0.5859], ["Ga", 0.6689, 0.3371, 0.5846], ["Ga", 0.8364, 0.6704, 0.5853], ["Ga", 0.837, 0.1706, 0.5834], ["N", 0.1711, 0.6713, 0.5724], ["N", 0.3355, 0.003, 0.5731], ["N", 0.1721, 0.1704, 0.5723], ["N", 0.3369, 0.5047, 0.5727], ["N", 0.5015, 0.8358, 0.5725], ["N", 0.5014, 0.3364, 0.5726], ["N", 0.669, 0.6687, 0.5722], ["N", 0.837, 0.0017, 0.5717], ["N", 0.667, 0.1687, 0.5719], ["N", 0.8362, 0.503, 0.5721], ["N", 0.0047, 0.8355, 0.5725], ["N", 0.0052, 0.3383, 0.5725], ["Ga", 0.1675, 0.6676, 0.5318], ["Ga", 0.3333, 0.0004, 0.5321], ["Ga", 0.1679, 0.1676, 0.5317], ["Ga", 0.334, 0.5008, 0.532], ["Ga", 0.4997, 0.8334, 0.5317], ["Ga", 0.4996, 0.3335, 0.5317], ["Ga", 0.6667, 0.6664, 0.5316], ["Ga", 0.8339, 0.9998, 0.5311], ["Ga", 0.6661, 0.1667, 0.5313], ["Ga", 0.8338, 0.5004, 0.5315], ["Ga", 0.001, 0.8335, 0.5317], ["Ga", 0.0015, 0.3346, 0.5316], ["N", 0.0, 0.5, 0.5182], ["N", 0.1667, 0.8333, 0.5182], ["N", 0.0, 0.0, 0.5182], ["N", 0.1667, 0.3333, 0.5182], ["N", 0.3333, 0.6667, 0.5182], ["N", 0.3333, 0.1667, 0.5182], ["N", 0.5, 0.5, 0.5182], ["N", 0.6667, 0.8333, 0.5182], ["N", 0.5, 0.0, 0.5182], ["N", 0.6667, 0.3333, 0.5182], ["N", 0.8333, 0.6667, 0.5182], ["N", 0.8333, 0.1667, 0.5182], ["Ga", 0.0, 0.5, 0.4774], ["Ga", 0.1667, 0.8333, 0.4774], ["Ga", 0.0, 0.0, 0.4774], ["Ga", 0.1667, 0.3333, 0.4774], ["Ga", 0.3333, 0.6667, 0.4774], ["Ga", 0.3333, 0.1667, 0.4774], ["Ga", 0.5, 0.5, 0.4774], ["Ga", 0.6667, 0.8333, 0.4774], ["Ga", 0.5, 0.0, 0.4774], ["Ga", 0.6667, 0.3333, 0.4774], ["Ga", 0.8333, 0.6667, 0.4774], ["Ga", 0.8333, 0.1667, 0.4774], ["N", 0.1667, 0.6667, 0.464], ["N", 0.3333, 1.0, 0.464], ["N", 0.1667, 0.1667, 0.464], ["N", 0.3333, 0.5, 0.464], ["N", 0.5, 0.8333, 0.464], ["N", 0.5, 0.3333, 0.464], ["N", 0.6667, 0.6667, 0.464], ["N", 0.8333, 1.0, 0.464], ["N", 0.6667, 0.1667, 0.464], ["N", 0.8333, 0.5, 0.464], ["N", 0.0, 0.8333, 0.464], ["N", 1.0, 0.3333, 0.464], ["Ga", 0.1667, 0.6667, 0.4232], ["Ga", 0.3333, 1.0, 0.4232], ["Ga", 0.1667, 0.1667, 0.4232], ["Ga", 0.3333, 0.5, 0.4232], ["Ga", 0.5, 0.8333, 0.4232], ["Ga", 0.5, 0.3333, 0.4232], ["Ga", 0.6667, 0.6667, 0.4232], ["Ga", 0.8333, 1.0, 0.4232], ["Ga", 0.6667, 0.1667, 0.4232], ["Ga", 0.8333, 0.5, 0.4232], ["Ga", 0.0, 0.8333, 0.4232], ["Ga", 1.0, 0.3333, 0.4232], ["N", 0.0, 0.5, 0.4098], ["N", 0.1667, 0.8333, 0.4098], ["N", 0.0, 0.0, 0.4098], ["N", 0.1667, 0.3333, 0.4098], ["N", 0.3333, 0.6667, 0.4098], ["N", 0.3333, 0.1667, 0.4098], ["N", 0.5, 0.5, 0.4098], ["N", 0.6667, 0.8333, 0.4098], ["N", 0.5, 0.0, 0.4098], ["N", 0.6667, 0.3333, 0.4098], ["N", 0.8333, 0.6667, 0.4098], ["N", 0.8333, 0.1667, 0.4098], ["Ga", 0.0, 0.5, 0.3689], ["Ga", 0.1667, 0.8333, 0.3689], ["Ga", 0.0, 0.0, 0.3689], ["Ga", 0.1667, 0.3333, 0.3689], ["Ga", 0.3333, 0.6667, 0.3689], ["Ga", 0.3333, 0.1667, 0.3689], ["Ga", 0.5, 0.5, 0.3689], ["Ga", 0.6667, 0.8333, 0.3689], ["Ga", 0.5, 0.0, 0.3689], ["Ga", 0.6667, 0.3333, 0.3689], ["Ga", 0.8333, 0.6667, 0.3689], ["Ga", 0.8333, 0.1667, 0.3689], ["N", 0.1667, 0.6667, 0.3556], ["N", 0.3333, 1.0, 0.3556], ["N", 0.1667, 0.1667, 0.3556], ["N", 0.3333, 0.5, 0.3556], ["N", 0.5, 0.8333, 0.3556], ["N", 0.5, 0.3333, 0.3556], ["N", 0.6667, 0.6667, 0.3556], ["N", 0.8333, 1.0, 0.3556], ["N", 0.6667, 0.1667, 0.3556], ["N", 0.8333, 0.5, 0.3556], ["N", 0.0, 0.8333, 0.3556], ["N", 1.0, 0.3333, 0.3556], ["H", 0.3333, 1.0, 0.3343], ["H", 0.1667, 0.1667, 0.3343], ["H", 0.3333, 0.5, 0.3343], ["H", 0.5, 0.8333, 0.3343], ["H", 0.6667, 0.6667, 0.3343], ["H", 0.6667, 0.1667, 0.3343], ["H", 0.8333, 0.5, 0.3343], ["H", 0.0, 0.8333, 0.3343], ["H", 1.0, 0.3333, 0.3343], ["Ga", 0.0055, 0.5013, 0.0009], ["Ga", 0.1652, 0.8323, 0.0004], ["Ga", 0.9988, 0.0001, 0.9986], ["Ga", 0.1629, 0.3299, 0.0014], ["Ga", 0.3339, 0.6726, 0.0011], ["Ga", 0.3317, 0.1683, 0.0007], ["Ga", 0.5026, 0.5007, 0.0011], ["Ga", 0.6686, 0.8324, 0.9989], ["Ga", 0.5004, 0.0011, 0.0002], ["Ga", 0.6657, 0.3339, 0.0006], ["Ga", 0.8341, 0.6553, 0.9968], ["Ga", 0.8327, 0.1672, 0.9998], ["N", 0.1684, 0.6697, 0.0147], ["N", 0.3329, 0.001, 0.0133], ["N", 0.1649, 0.1646, 0.014], ["N", 0.3331, 0.5014, 0.0129], ["N", 0.504, 0.836, 0.0133], ["N", 0.4991, 0.3332, 0.014], ["N", 0.6722, 0.6667, 0.0123], ["N", 0.832, 0.9997, 0.0129], ["N", 0.666, 0.1675, 0.0133], ["N", 0.8352, 0.4963, 0.0134], ["N", 0.9947, 0.8289, 0.0114], ["N", 0.9984, 0.3314, 0.0141], ["Ga", 0.167, 0.6672, 0.0548], ["Ga", 0.3333, 0.0, 0.0541], ["Ga", 0.1661, 0.1659, 0.0544], ["Ga", 0.3334, 0.5003, 0.0541], ["Ga", 0.5012, 0.834, 0.0542], ["Ga", 0.4999, 0.3331, 0.0546], ["Ga", 0.6685, 0.6674, 0.0536], ["Ga", 0.8333, 0.0, 0.0537], ["Ga", 0.6669, 0.1669, 0.0541], ["Ga", 0.8338, 0.5002, 0.0541], ["Ga", 0.9986, 0.8324, 0.0532], ["Ga", 0.9994, 0.3329, 0.0545], ["N", 0.0, 0.5, 0.0676], ["N", 0.1667, 0.8333, 0.0676], ["N", 0.0, 0.0, 0.0676], ["N", 0.1667, 0.3333, 0.0676], ["N", 0.3333, 0.6667, 0.0676], ["N", 0.3333, 0.1667, 0.0676], ["N", 0.5, 0.5, 0.0676], ["N", 0.6667, 0.8333, 0.0676], ["N", 0.5, 0.0, 0.0676], ["N", 0.6667, 0.3333, 0.0676], ["N", 0.8333, 0.6667, 0.0676], ["N", 0.8333, 0.1667, 0.0676], ["Ga", 0.0, 0.5, 0.1085], ["Ga", 0.1667, 0.8333, 0.1085], ["Ga", 0.0, 0.0, 0.1085], ["Ga", 0.1667, 0.3333, 0.1085], ["Ga", 0.3333, 0.6667, 0.1085], ["Ga", 0.3333, 0.1667, 0.1085], ["Ga", 0.5, 0.5, 0.1085], ["Ga", 0.6667, 0.8333, 0.1085], ["Ga", 0.5, 0.0, 0.1085], ["Ga", 0.6667, 0.3333, 0.1085], ["Ga", 0.8333, 0.6667, 0.1085], ["Ga", 0.8333, 0.1667, 0.1085], ["N", 0.1667, 0.6667, 0.1218], ["N", 0.3333, 1.0, 0.1218], ["N", 0.1667, 0.1667, 0.1218], ["N", 0.3333, 0.5, 0.1218], ["N", 0.5, 0.8333, 0.1218], ["N", 0.5, 0.3333, 0.1218], ["N", 0.6667, 0.6667, 0.1218], ["N", 0.8333, 1.0, 0.1218], ["N", 0.6667, 0.1667, 0.1218], ["N", 0.8333, 0.5, 0.1218], ["N", 0.0, 0.8333, 0.1218], ["N", 1.0, 0.3333, 0.1218], ["Ga", 0.1667, 0.6667, 0.1627], ["Ga", 0.3333, 1.0, 0.1627], ["Ga", 0.1667, 0.1667, 0.1627], ["Ga", 0.3333, 0.5, 0.1627], ["Ga", 0.5, 0.8333, 0.1627], ["Ga", 0.5, 0.3333, 0.1627], ["Ga", 0.6667, 0.6667, 0.1627], ["Ga", 0.8333, 1.0, 0.1627], ["Ga", 0.6667, 0.1667, 0.1627], ["Ga", 0.8333, 0.5, 0.1627], ["Ga", 0.0, 0.8333, 0.1627], ["Ga", 1.0, 0.3333, 0.1627], ["N", 0.0, 0.5, 0.1761], ["N", 0.1667, 0.8333, 0.1761], ["N", 0.0, 0.0, 0.1761], ["N", 0.1667, 0.3333, 0.1761], ["N", 0.3333, 0.6667, 0.1761], ["N", 0.3333, 0.1667, 0.1761], ["N", 0.5, 0.5, 0.1761], ["N", 0.6667, 0.8333, 0.1761], ["N", 0.5, 0.0, 0.1761], ["N", 0.6667, 0.3333, 0.1761], ["N", 0.8333, 0.6667, 0.1761], ["N", 0.8333, 0.1667, 0.1761], ["Ga", 0.0, 0.5, 0.2169], ["Ga", 0.1667, 0.8333, 0.2169], ["Ga", 0.0, 0.0, 0.2169], ["Ga", 0.1667, 0.3333, 0.2169], ["Ga", 0.3333, 0.6667, 0.2169], ["Ga", 0.3333, 0.1667, 0.2169], ["Ga", 0.5, 0.5, 0.2169], ["Ga", 0.6667, 0.8333, 0.2169], ["Ga", 0.5, 0.0, 0.2169], ["Ga", 0.6667, 0.3333, 0.2169], ["Ga", 0.8333, 0.6667, 0.2169], ["Ga", 0.8333, 0.1667, 0.2169], ["N", 0.1667, 0.6667, 0.2303], ["N", 0.3333, 1.0, 0.2303], ["N", 0.1667, 0.1667, 0.2303], ["N", 0.3333, 0.5, 0.2303], ["N", 0.5, 0.8333, 0.2303], ["N", 0.5, 0.3333, 0.2303], ["N", 0.6667, 0.6667, 0.2303], ["N", 0.8333, 1.0, 0.2303], ["N", 0.6667, 0.1667, 0.2303], ["N", 0.8333, 0.5, 0.2303], ["N", 0.0, 0.8333, 0.2303], ["N", 1.0, 0.3333, 0.2303], ["H", 0.3333, 1.0, 0.2516], ["H", 0.1667, 0.1667, 0.2516], ["H", 0.3333, 0.5, 0.2516], ["H", 0.5, 0.8333, 0.2516], ["H", 0.6667, 0.6667, 0.2516], ["H", 0.6667, 0.1667, 0.2516], ["H", 0.8333, 0.5, 0.2516], ["H", 0.0, 0.8333, 0.2516], ["H", 1.0, 0.3333, 0.2516], ["Sc", 0.5091, 0.3445, 0.6511], ["O", 0.2267, 0.8841, 0.733], ["O", 0.2997, 0.6485, 0.8637], ["O", 0.3352, 0.6743, 0.6258], ["Sc", 0.6716, 0.6782, 0.6484], ["O", 0.532, 0.1838, 0.6707], ["O", 0.5633, 0.1303, 0.7821], ["O", 0.0011, 0.0272, 0.961], ["O", 0.6685, 0.9863, 0.807], ["O", 0.6657, 0.5741, 0.839], ["Sc", 0.556, 0.3609, 0.8402], ["Sc", 0.5059, 0.8363, 0.6501], ["O", 0.8269, 0.391, 0.9297], ["O", 0.1722, 0.927, 0.8612], ["Sc", 0.9928, 0.3496, 0.9383], ["O", 0.1932, 0.0295, 0.9125], ["B", 0.1866, 0.5602, 0.7289], ["O", 0.5115, 0.5078, 0.6252], ["Sc", 0.4018, 0.8693, 0.7192], ["O", 0.5014, 0.0108, 0.9612], ["O", 0.5071, 0.6734, 0.669], ["O", 0.1847, 0.5118, 0.9179], ["O", 0.7858, 0.7754, 0.8127], ["B", 0.1351, 0.1335, 0.7834], ["O", 0.3216, 0.6328, 0.7215], ["Sc", 0.0053, 0.8409, 0.8912], ["O", 0.8256, 0.1602, 0.6214], ["O", 0.9855, 0.6697, 0.671], ["O", 0.333, 0.9645, 0.8101], ["O", 0.3587, 0.2086, 0.8493], ["Sc", 0.3434, 0.0096, 0.6523], ["O", 0.3515, 0.1746, 0.6261], ["Sc", 0.9085, 0.5055, 0.7509], ["O", 0.3454, 0.3427, 0.6692], ["Sc", 0.5308, 0.0371, 0.8258], ["Sc", 0.9968, 0.3256, 0.6848], ["O", 0.3479, 0.8436, 0.6732], ["O", 0.1958, 0.3376, 0.6241], ["O", 0.8395, 0.1758, 0.714], ["Sc", 0.9571, 0.2305, 0.7501], ["O", 0.5908, 0.8704, 0.7231], ["O", 0.1761, 0.0072, 0.6678], ["O", 0.552, 0.3746, 0.8005], ["Sc", 0.5061, 0.8413, 0.9352], ["O", 0.0499, 0.0691, 0.8075], ["O", 0.6693, 0.8377, 0.6236], ["Sc", 0.6903, 0.6716, 0.9347], ["O", 0.8077, 0.5298, 0.7813], ["O", 0.5594, 0.6187, 0.7635], ["O", 0.0102, 0.5333, 0.6235], ["Sc", 0.6804, 0.2366, 0.7058], ["O", 0.6697, 0.4832, 0.9207], ["B", 0.114, 0.7569, 0.7353], ["O", 0.3462, 0.6878, 0.9623], ["O", 0.8715, 0.7731, 0.8591], ["Sc", 0.7042, 0.3192, 0.794], ["O", 0.4871, 0.6572, 0.9163], ["Sc", 0.6614, 0.5809, 0.7915], ["Sc", 0.3301, 0.5, 0.6503], ["Sc", 0.5293, 0.6641, 0.7273], ["O", 0.3312, 0.3593, 0.9162], ["O", 0.6683, 0.0121, 0.9188], ["O", 0.6865, 0.0018, 0.6688], ["O", 0.4855, 0.1691, 0.916], ["Sc", 0.1534, 0.6762, 0.9361], ["O", 0.1619, 0.3344, 0.9625], ["Sc", 0.7711, 0.9464, 0.7044], ["O", 0.1785, 0.8412, 0.6263], ["O", 0.5328, 0.0802, 0.7271], ["O", 0.5033, 0.0023, 0.6253], ["O", 0.6741, 0.3402, 0.6237], ["Sc", 0.8504, 0.0175, 0.6432], ["O", 0.8251, 0.3303, 0.6699], ["Sc", 0.8393, 0.0053, 0.9349], ["Sc", 0.8345, 0.967, 0.7997], ["Sc", 0.6626, 0.1738, 0.9363], ["O", 0.8231, 0.0169, 0.7599], ["O", 0.9968, 0.1842, 0.9176], ["O", 0.014, 0.0093, 0.6233], ["Sc", 0.3327, 0.509, 0.9473], ["O", 0.5028, 0.5033, 0.9622], ["O", 0.9767, 0.7158, 0.7327], ["Sc", 0.2171, 0.0398, 0.8251], ["O", 0.6477, 0.3392, 0.9617], ["B", 0.7784, 0.7111, 0.839], ["O", 0.8629, 0.3201, 0.7695], ["O", 0.6529, 0.2517, 0.8338], ["B", 0.7547, 0.4594, 0.9419], ["O", 0.7264, 0.7359, 0.7138], ["O", 0.0443, 0.5164, 0.9637], ["O", 0.2407, 0.1024, 0.7812], ["Sc", 0.3274, 0.5371, 0.8896], ["O", 0.0869, 0.4209, 0.7252], ["Sc", 0.1786, 0.1792, 0.6504], ["O", 0.1281, 0.6362, 0.7424], ["O", 0.8446, 0.8366, 0.9161], ["Sc", 0.4822, 0.336, 0.936], ["Sc", 0.3211, 0.0001, 0.9415], ["O", 0.6715, 0.8287, 0.9596], ["O", 0.8295, 0.1783, 0.961], ["Sc", 0.6798, 0.173, 0.6441], ["Sc", 0.6223, 0.0011, 0.7627], ["O", 0.7674, 0.4386, 0.7204], ["Sc", 0.8437, 0.5057, 0.6456], ["O", 0.8391, 0.677, 0.6241], ["O", 0.6866, 0.5193, 0.6691], ["O", 0.3261, 0.1723, 0.9616], ["Sc", 0.1667, 0.6656, 0.6506], ["O", 0.0761, 0.7133, 0.9004], ["O", 0.8434, 0.8546, 0.6677], ["O", 0.1118, 0.215, 0.7663], ["O", 0.4216, 0.8689, 0.7619], ["O", 0.4363, 0.9838, 0.8639], ["Sc", 0.3609, 0.0133, 0.7691], ["Sc", 0.263, 0.7953, 0.8754], ["Sc", 0.0119, 0.8481, 0.6492], ["O", 0.3382, 0.8444, 0.9165], ["O", 0.163, 0.5013, 0.6689], ["O", 0.1745, 0.8333, 0.962], ["Sc", 0.8228, 0.6338, 0.7027], ["Sc", 0.3511, 0.0898, 0.8816], ["O", 0.8159, 0.6001, 0.9582], ["Sc", 0.1538, 0.172, 0.9354], ["O", 0.0021, 0.1604, 0.67]]}, "structure_after_r2scan": {"lattice_angstrom": [[9.567, 5.524, 0.0], [-9.567, 5.524, 0.0], [0.0, 0.0, 47.893]], "sites_fractional": [["Ga", 0.003, 0.5028, 0.5858], ["Ga", 0.17, 0.8336, 0.5866], ["Ga", 0.0038, 0.0017, 0.5849], ["Ga", 0.1695, 0.3339, 0.5865], ["Ga", 0.3343, 0.6674, 0.5867], ["Ga", 0.3361, 0.1683, 0.5867], ["Ga", 0.5006, 0.5005, 0.5858], ["Ga", 0.668, 0.8346, 0.5852], ["Ga", 0.5009, 0.9998, 0.5861], ["Ga", 0.6682, 0.3349, 0.5847], ["Ga", 0.8354, 0.6675, 0.5849], ["Ga", 0.8362, 0.1672, 0.5845], ["N", 0.1702, 0.6688, 0.5725], ["N", 0.3353, 0.0013, 0.573], ["N", 0.1704, 0.1678, 0.5724], ["N", 0.3352, 0.5025, 0.5727], ["N", 0.5005, 0.8337, 0.5728], ["N", 0.5009, 0.3344, 0.5725], ["N", 0.6677, 0.6675, 0.5724], ["N", 0.8358, 0.9996, 0.5719], ["N", 0.6671, 0.1667, 0.5724], ["N", 0.8352, 0.5007, 0.572], ["N", 0.0039, 0.8342, 0.5726], ["N", 0.0032, 0.3356, 0.5729], ["Ga", 0.1674, 0.6672, 0.5319], ["Ga", 0.3335, 0.0003, 0.5321], ["Ga", 0.1676, 0.1672, 0.5318], ["Ga", 0.3335, 0.5006, 0.532], ["Ga", 0.4996, 0.8332, 0.5319], ["Ga", 0.4997, 0.3334, 0.5317], ["Ga", 0.6666, 0.6666, 0.5317], ["Ga", 0.8337, 0.9997, 0.5314], ["Ga", 0.6663, 0.1664, 0.5316], ["Ga", 0.8338, 0.5001, 0.5315], ["Ga", 0.0009, 0.8335, 0.5318], ["Ga", 0.001, 0.3341, 0.5319], ["N", 0.0, 0.5, 0.5182], ["N", 0.1667, 0.8333, 0.5182], ["N", 0.0, 0.0, 0.5182], ["N", 0.1667, 0.3333, 0.5182], ["N", 0.3333, 0.6667, 0.5182], ["N", 0.3333, 0.1667, 0.5182], ["N", 0.5, 0.5, 0.5182], ["N", 0.6667, 0.8333, 0.5182], ["N", 0.5, 0.0, 0.5182], ["N", 0.6667, 0.3333, 0.5182], ["N", 0.8333, 0.6667, 0.5182], ["N", 0.8333, 0.1667, 0.5182], ["Ga", 0.0, 0.5, 0.4774], ["Ga", 0.1667, 0.8333, 0.4774], ["Ga", 0.0, 0.0, 0.4774], ["Ga", 0.1667, 0.3333, 0.4774], ["Ga", 0.3333, 0.6667, 0.4774], ["Ga", 0.3333, 0.1667, 0.4774], ["Ga", 0.5, 0.5, 0.4774], ["Ga", 0.6667, 0.8333, 0.4774], ["Ga", 0.5, 0.0, 0.4774], ["Ga", 0.6667, 0.3333, 0.4774], ["Ga", 0.8333, 0.6667, 0.4774], ["Ga", 0.8333, 0.1667, 0.4774], ["N", 0.1667, 0.6667, 0.464], ["N", 0.3333, 1.0, 0.464], ["N", 0.1667, 0.1667, 0.464], ["N", 0.3333, 0.5, 0.464], ["N", 0.5, 0.8333, 0.464], ["N", 0.5, 0.3333, 0.464], ["N", 0.6667, 0.6667, 0.464], ["N", 0.8333, 1.0, 0.464], ["N", 0.6667, 0.1667, 0.464], ["N", 0.8333, 0.5, 0.464], ["N", 0.0, 0.8333, 0.464], ["N", 1.0, 0.3333, 0.464], ["Ga", 0.1667, 0.6667, 0.4232], ["Ga", 0.3333, 1.0, 0.4232], ["Ga", 0.1667, 0.1667, 0.4232], ["Ga", 0.3333, 0.5, 0.4232], ["Ga", 0.5, 0.8333, 0.4232], ["Ga", 0.5, 0.3333, 0.4232], ["Ga", 0.6667, 0.6667, 0.4232], ["Ga", 0.8333, 1.0, 0.4232], ["Ga", 0.6667, 0.1667, 0.4232], ["Ga", 0.8333, 0.5, 0.4232], ["Ga", 0.0, 0.8333, 0.4232], ["Ga", 1.0, 0.3333, 0.4232], ["N", 0.0, 0.5, 0.4098], ["N", 0.1667, 0.8333, 0.4098], ["N", 0.0, 0.0, 0.4098], ["N", 0.1667, 0.3333, 0.4098], ["N", 0.3333, 0.6667, 0.4098], ["N", 0.3333, 0.1667, 0.4098], ["N", 0.5, 0.5, 0.4098], ["N", 0.6667, 0.8333, 0.4098], ["N", 0.5, 0.0, 0.4098], ["N", 0.6667, 0.3333, 0.4098], ["N", 0.8333, 0.6667, 0.4098], ["N", 0.8333, 0.1667, 0.4098], ["Ga", 0.0, 0.5, 0.3689], ["Ga", 0.1667, 0.8333, 0.3689], ["Ga", 0.0, 0.0, 0.3689], ["Ga", 0.1667, 0.3333, 0.3689], ["Ga", 0.3333, 0.6667, 0.3689], ["Ga", 0.3333, 0.1667, 0.3689], ["Ga", 0.5, 0.5, 0.3689], ["Ga", 0.6667, 0.8333, 0.3689], ["Ga", 0.5, 0.0, 0.3689], ["Ga", 0.6667, 0.3333, 0.3689], ["Ga", 0.8333, 0.6667, 0.3689], ["Ga", 0.8333, 0.1667, 0.3689], ["N", 0.1667, 0.6667, 0.3556], ["N", 0.3333, 1.0, 0.3556], ["N", 0.1667, 0.1667, 0.3556], ["N", 0.3333, 0.5, 0.3556], ["N", 0.5, 0.8333, 0.3556], ["N", 0.5, 0.3333, 0.3556], ["N", 0.6667, 0.6667, 0.3556], ["N", 0.8333, 1.0, 0.3556], ["N", 0.6667, 0.1667, 0.3556], ["N", 0.8333, 0.5, 0.3556], ["N", 0.0, 0.8333, 0.3556], ["N", 1.0, 0.3333, 0.3556], ["H", 0.3333, 1.0, 0.3343], ["H", 0.1667, 0.1667, 0.3343], ["H", 0.3333, 0.5, 0.3343], ["H", 0.5, 0.8333, 0.3343], ["H", 0.6667, 0.6667, 0.3343], ["H", 0.6667, 0.1667, 0.3343], ["H", 0.8333, 0.5, 0.3343], ["H", 0.0, 0.8333, 0.3343], ["H", 1.0, 0.3333, 0.3343], ["Ga", 0.0033, 0.5008, 0.001], ["Ga", 0.1628, 0.8316, 0.0005], ["Ga", 0.9962, 0.9998, 0.9988], ["Ga", 0.1606, 0.3294, 0.0014], ["Ga", 0.3318, 0.6724, 0.0011], ["Ga", 0.3294, 0.1678, 0.0008], ["Ga", 0.5002, 0.5005, 0.001], ["Ga", 0.6662, 0.8323, 0.9989], ["Ga", 0.4981, 0.0011, 0.0001], ["Ga", 0.6635, 0.3338, 0.0005], ["Ga", 0.8317, 0.6551, 0.9969], ["Ga", 0.8301, 0.1669, 0.9997], ["N", 0.1663, 0.6692, 0.0148], ["N", 0.3309, 0.0006, 0.0133], ["N", 0.1628, 0.1644, 0.014], ["N", 0.3311, 0.5012, 0.0129], ["N", 0.502, 0.8361, 0.0133], ["N", 0.4972, 0.3331, 0.0139], ["N", 0.67, 0.6665, 0.0122], ["N", 0.8298, 0.9997, 0.0129], ["N", 0.6637, 0.1674, 0.0132], ["N", 0.8332, 0.496, 0.0135], ["N", 0.9927, 0.8289, 0.0116], ["N", 0.9963, 0.3309, 0.0141], ["Ga", 0.1667, 0.6672, 0.0548], ["Ga", 0.3331, 0.0, 0.0541], ["Ga", 0.1659, 0.166, 0.0544], ["Ga", 0.333, 0.5002, 0.0541], ["Ga", 0.501, 0.8342, 0.054], ["Ga", 0.4996, 0.3331, 0.0545], ["Ga", 0.6683, 0.6674, 0.0535], ["Ga", 0.8329, 0.0001, 0.0536], ["Ga", 0.6666, 0.1669, 0.054], ["Ga", 0.8334, 0.5, 0.0541], ["Ga", 0.9982, 0.8324, 0.0532], ["Ga", 0.9991, 0.3328, 0.0544], ["N", 0.0, 0.5, 0.0676], ["N", 0.1667, 0.8333, 0.0676], ["N", 0.0, 0.0, 0.0676], ["N", 0.1667, 0.3333, 0.0676], ["N", 0.3333, 0.6667, 0.0676], ["N", 0.3333, 0.1667, 0.0676], ["N", 0.5, 0.5, 0.0676], ["N", 0.6667, 0.8333, 0.0676], ["N", 0.5, 0.0, 0.0676], ["N", 0.6667, 0.3333, 0.0676], ["N", 0.8333, 0.6667, 0.0676], ["N", 0.8333, 0.1667, 0.0676], ["Ga", 0.0, 0.5, 0.1085], ["Ga", 0.1667, 0.8333, 0.1085], ["Ga", 0.0, 0.0, 0.1085], ["Ga", 0.1667, 0.3333, 0.1085], ["Ga", 0.3333, 0.6667, 0.1085], ["Ga", 0.3333, 0.1667, 0.1085], ["Ga", 0.5, 0.5, 0.1085], ["Ga", 0.6667, 0.8333, 0.1085], ["Ga", 0.5, 0.0, 0.1085], ["Ga", 0.6667, 0.3333, 0.1085], ["Ga", 0.8333, 0.6667, 0.1085], ["Ga", 0.8333, 0.1667, 0.1085], ["N", 0.1667, 0.6667, 0.1218], ["N", 0.3333, 1.0, 0.1218], ["N", 0.1667, 0.1667, 0.1218], ["N", 0.3333, 0.5, 0.1218], ["N", 0.5, 0.8333, 0.1218], ["N", 0.5, 0.3333, 0.1218], ["N", 0.6667, 0.6667, 0.1218], ["N", 0.8333, 1.0, 0.1218], ["N", 0.6667, 0.1667, 0.1218], ["N", 0.8333, 0.5, 0.1218], ["N", 0.0, 0.8333, 0.1218], ["N", 1.0, 0.3333, 0.1218], ["Ga", 0.1667, 0.6667, 0.1627], ["Ga", 0.3333, 1.0, 0.1627], ["Ga", 0.1667, 0.1667, 0.1627], ["Ga", 0.3333, 0.5, 0.1627], ["Ga", 0.5, 0.8333, 0.1627], ["Ga", 0.5, 0.3333, 0.1627], ["Ga", 0.6667, 0.6667, 0.1627], ["Ga", 0.8333, 1.0, 0.1627], ["Ga", 0.6667, 0.1667, 0.1627], ["Ga", 0.8333, 0.5, 0.1627], ["Ga", 0.0, 0.8333, 0.1627], ["Ga", 1.0, 0.3333, 0.1627], ["N", 0.0, 0.5, 0.1761], ["N", 0.1667, 0.8333, 0.1761], ["N", 0.0, 0.0, 0.1761], ["N", 0.1667, 0.3333, 0.1761], ["N", 0.3333, 0.6667, 0.1761], ["N", 0.3333, 0.1667, 0.1761], ["N", 0.5, 0.5, 0.1761], ["N", 0.6667, 0.8333, 0.1761], ["N", 0.5, 0.0, 0.1761], ["N", 0.6667, 0.3333, 0.1761], ["N", 0.8333, 0.6667, 0.1761], ["N", 0.8333, 0.1667, 0.1761], ["Ga", 0.0, 0.5, 0.2169], ["Ga", 0.1667, 0.8333, 0.2169], ["Ga", 0.0, 0.0, 0.2169], ["Ga", 0.1667, 0.3333, 0.2169], ["Ga", 0.3333, 0.6667, 0.2169], ["Ga", 0.3333, 0.1667, 0.2169], ["Ga", 0.5, 0.5, 0.2169], ["Ga", 0.6667, 0.8333, 0.2169], ["Ga", 0.5, 0.0, 0.2169], ["Ga", 0.6667, 0.3333, 0.2169], ["Ga", 0.8333, 0.6667, 0.2169], ["Ga", 0.8333, 0.1667, 0.2169], ["N", 0.1667, 0.6667, 0.2303], ["N", 0.3333, 1.0, 0.2303], ["N", 0.1667, 0.1667, 0.2303], ["N", 0.3333, 0.5, 0.2303], ["N", 0.5, 0.8333, 0.2303], ["N", 0.5, 0.3333, 0.2303], ["N", 0.6667, 0.6667, 0.2303], ["N", 0.8333, 1.0, 0.2303], ["N", 0.6667, 0.1667, 0.2303], ["N", 0.8333, 0.5, 0.2303], ["N", 0.0, 0.8333, 0.2303], ["N", 1.0, 0.3333, 0.2303], ["H", 0.3333, 1.0, 0.2516], ["H", 0.1667, 0.1667, 0.2516], ["H", 0.3333, 0.5, 0.2516], ["H", 0.5, 0.8333, 0.2516], ["H", 0.6667, 0.6667, 0.2516], ["H", 0.6667, 0.1667, 0.2516], ["H", 0.8333, 0.5, 0.2516], ["H", 0.0, 0.8333, 0.2516], ["H", 1.0, 0.3333, 0.2516], ["Sc", 0.5047, 0.3401, 0.6505], ["O", 0.2026, 0.8819, 0.7322], ["O", 0.2913, 0.6483, 0.8646], ["O", 0.3327, 0.6698, 0.6261], ["Sc", 0.6656, 0.6712, 0.6466], ["O", 0.5274, 0.1808, 0.6701], ["O", 0.5236, 0.1264, 0.7819], ["O", 0.9944, 0.0255, 0.9613], ["O", 0.6448, 0.992, 0.8059], ["O", 0.6316, 0.5714, 0.8398], ["Sc", 0.5216, 0.3599, 0.8394], ["Sc", 0.502, 0.8313, 0.6512], ["O", 0.8204, 0.39, 0.9297], ["O", 0.1527, 0.923, 0.8623], ["Sc", 0.9857, 0.3473, 0.9382], ["O", 0.1823, 0.0249, 0.9134], ["B", 0.1642, 0.5599, 0.7281], ["O", 0.505, 0.5021, 0.6246], ["Sc", 0.3799, 0.8712, 0.7185], ["O", 0.4956, 0.0096, 0.9611], ["O", 0.5002, 0.665, 0.6698], ["O", 0.1775, 0.5098, 0.9183], ["O", 0.7465, 0.7707, 0.8124], ["B", 0.0971, 0.1245, 0.7862], ["O", 0.2988, 0.6377, 0.7209], ["Sc", 0.985, 0.8299, 0.89], ["O", 0.8223, 0.1484, 0.6225], ["O", 0.9847, 0.6664, 0.6707], ["O", 0.3007, 0.9588, 0.8113], ["O", 0.3296, 0.2038, 0.8502], ["Sc", 0.3402, 0.0064, 0.6513], ["O", 0.3481, 0.1712, 0.6257], ["Sc", 0.8749, 0.512, 0.7504], ["O", 0.3415, 0.3381, 0.669], ["Sc", 0.505, 0.0398, 0.8254], ["Sc", 0.9904, 0.3212, 0.6851], ["O", 0.3419, 0.8408, 0.673], ["O", 0.191, 0.332, 0.624], ["O", 0.8279, 0.1805, 0.7139], ["Sc", 0.933, 0.2395, 0.7507], ["O", 0.5606, 0.8635, 0.724], ["O", 0.1731, 0.0025, 0.6671], ["O", 0.5114, 0.3726, 0.7999], ["Sc", 0.4978, 0.839, 0.935], ["O", 0.0125, 0.0528, 0.8098], ["O", 0.665, 0.8339, 0.6241], ["Sc", 0.6797, 0.668, 0.9349], ["O", 0.7656, 0.5289, 0.7802], ["O", 0.5232, 0.6086, 0.7604], ["O", 0.0061, 0.5289, 0.6237], ["Sc", 0.6717, 0.243, 0.7051], ["O", 0.6626, 0.4813, 0.9211], ["B", 0.0886, 0.7555, 0.7339], ["O", 0.3414, 0.6862, 0.9625], ["O", 0.8497, 0.7657, 0.8572], ["Sc", 0.6638, 0.3191, 0.7922], ["O", 0.479, 0.6544, 0.9166], ["Sc", 0.6186, 0.5779, 0.7905], ["Sc", 0.3239, 0.4938, 0.65], ["Sc", 0.5039, 0.6584, 0.7236], ["O", 0.3242, 0.3575, 0.9164], ["O", 0.6613, 0.0101, 0.9189], ["O", 0.681, 0.9954, 0.6701], ["O", 0.4753, 0.1658, 0.916], ["Sc", 0.1438, 0.6733, 0.936], ["O", 0.1561, 0.3326, 0.9626], ["Sc", 0.7515, 0.9528, 0.7113], ["O", 0.1777, 0.8371, 0.6257], ["O", 0.5259, 0.0813, 0.7261], ["O", 0.5012, 0.9973, 0.6254], ["O", 0.6721, 0.3351, 0.6237], ["Sc", 0.8448, 0.007, 0.6462], ["O", 0.82, 0.3274, 0.6698], ["Sc", 0.8321, 0.0024, 0.9349], ["Sc", 0.8026, 0.9622, 0.7981], ["Sc", 0.6551, 0.1724, 0.9359], ["O", 0.7909, 0.0129, 0.7572], ["O", 0.9894, 0.1814, 0.9178], ["O", 0.0075, 0.0043, 0.6238], ["Sc", 0.3254, 0.507, 0.9472], ["O", 0.4962, 0.502, 0.9623], ["O", 0.9529, 0.7229, 0.7329], ["Sc", 0.1846, 0.0334, 0.8266], ["O", 0.6411, 0.3372, 0.9618], ["B", 0.7477, 0.7062, 0.8384], ["O", 0.824, 0.3201, 0.7673], ["O", 0.6207, 0.2544, 0.8323], ["B", 0.7476, 0.4579, 0.942], ["O", 0.7115, 0.7469, 0.7148], ["O", 0.0385, 0.5139, 0.9639], ["O", 0.2029, 0.0954, 0.7824], ["Sc", 0.32, 0.535, 0.8897], ["O", 0.0742, 0.4177, 0.7257], ["Sc", 0.1732, 0.1739, 0.6506], ["O", 0.0947, 0.6296, 0.7394], ["O", 0.8336, 0.8327, 0.9159], ["Sc", 0.4751, 0.3333, 0.9361], ["Sc", 0.3132, 0.997, 0.9414], ["O", 0.6656, 0.8275, 0.9598], ["O", 0.823, 0.177, 0.961], ["Sc", 0.6774, 0.1672, 0.6442], ["Sc", 0.5902, 0.0032, 0.7622], ["O", 0.7509, 0.4461, 0.7183], ["Sc", 0.8401, 0.501, 0.6463], ["O", 0.8352, 0.6698, 0.6235], ["O", 0.6803, 0.5175, 0.6683], ["O", 0.3202, 0.1704, 0.9618], ["Sc", 0.1621, 0.6607, 0.651], ["O", 0.0644, 0.7098, 0.9004], ["O", 0.8399, 0.831, 0.6675], ["O", 0.0693, 0.2097, 0.7712], ["O", 0.3913, 0.8697, 0.762], ["O", 0.4182, 0.9831, 0.8638], ["Sc", 0.3212, 0.0029, 0.7707], ["Sc", 0.2498, 0.7924, 0.8756], ["Sc", 0.01, 0.841, 0.648], ["O", 0.3282, 0.841, 0.9166], ["O", 0.1573, 0.4948, 0.669], ["O", 0.1691, 0.8303, 0.9623], ["Sc", 0.812, 0.6535, 0.7003], ["Sc", 0.3333, 0.0881, 0.882], ["O", 0.8084, 0.599, 0.9586], ["Sc", 0.1466, 0.1691, 0.9355], ["O", 0.9991, 0.1559, 0.6711]]}, "definitions": "The barrier for holes is the channel's valence edge less the insulator's, and that for electrons is the insulator's conduction edge less the channel's. By our own rule, the glass's valence edge passes over one filled level for every 20 anions, which in oxides usually puts it 0.2 to 0.7 eV under the highest, and with nitrogen can put it further. Its conduction edge passes over up to as many empty levels that are spread over fewer than ten atoms.", "run_times": ["r²SCAN and HSE06 on the channel's crystal (4 atoms): 11 s on 16 vCPUs (Intel Xeon).", "melt, quench and vibrations of the glass with PET-MAD, 6 runs (105 atoms): 1,580 to 1,895 s each on 4 vCPUs (AMD EPYC).", "r²SCAN relaxation of the glass in the DFT code, 6 runs (105 atoms): 182 to 604 s each on 16 vCPUs (AMD EPYC, Intel Xeon).", "levels of the glass in the DFT code, once with HSE06 and twice with dielectric-dependent PBE0, 6 runs (105 atoms): 257 to 541 s each on 16 vCPUs (AMD EPYC, Intel Xeon).", "melt and quench of the insulator on the channel with PET-MAD, 10 runs (292 atoms): 685 to 6,775 s each on 16 vCPUs (AMD EPYC, Intel Xeon).", "r²SCAN relaxation of the stack in the DFT code, 10 runs (382 atoms): 369 to 1,511 s each on 16 vCPUs (AMD EPYC, Intel Xeon)."]}